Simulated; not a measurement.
{"material": "amorphous SiO₂/largely crystalline HfO₂ with an oxide layer of 50% B and 50% Lu", "family": "dipole layers between amorphous silica and largely crystalline hafnia", "design": {"dopant": "B", "codopant": "Lu", "share": 50}, "added_cations_1e14_per_cm2": {"B": 3.63, "Lu": 3.63}, "method": "Learned potentials made this structure. NEP89 quenched the two films, and PET-MAD relaxed them, and then, with every mass set to 25 u, melted the middle of the stack at 5000 K, held it at 3200 K for 4.5 ps, cooled it to 1400 K in 9 ps and then to 100 K, and relaxed it. r²SCAN at 500 eV (PAW, Γ point, dipole correction) then relaxed it for up to 12 steps, towards 0.12 eV/Å. Atoms tagged 0 stayed where the potentials put them, and those tagged 2 moved as one body. The undoped stacks' and crystalline oxides' values were calculated beforehand in the DFT code, with the same PAW files. A threshold shift is the vacuum step of a blank, which is the same stack with a layer of HfO₂, less this stack's.", "check_against_measurements": "This method missed its check: for six elements, differences between mean shifts were 0.32 V off, where 0.25 was allowed and predicting no change gives 0.44. That supports a large change's direction, and not its size. The other quantities are unchecked. No measured shift was compared for B. No measured shift was compared for Lu.", "limits": "There is no silicon channel, gate metal or fixed charge, and the layer was put at the interface by hand. The potentials have no explicit long-range electrostatics. PET-MAD's energies favour large dipoles more than r²SCAN's do, so it probably exaggerates differences between layers. The slab's free faces can set its gap. The melt's height is fixed by an assumed volume for each oxide, which the added thickness mostly repeats.", "note": "This is one small glass. Its step scatters from glass to glass by 0.6 to 1.2 V, depending on the layer, so only the mean of many is a prediction. A state's shares are as the DFT code divides it among the atoms, and another division would give other shares.", "zero_of_the_shifts": "The blank only adds HfO₂ to HfO₂, which should shift nothing, yet its vacuum step lies 0.26 ± 0.05 V from that of the stack with no layer, for an unknown cause. So the zero of these shifts is unsure by about that much, and those from the blank were mostly more negative than the measured ones. This layer's mean shift is negative from the blank and positive from the stack with no layer, so the calculation doesn't show which way it moves a threshold.", "threshold_shift_of_all_cells_V": {"mean": -0.141, "standard_error": 0.079, "cells": 125, "mean_from_the_stack_with_no_layer": 0.133}, "r2SCAN": {"vacuum_step_hafnia_less_silica_eV": -1.232, "slab_gap_eV": 4.099, "highest_filled_state_shares": {"Si": 0.0, "O": 0.93, "Hf": 0.06, "B": 0.0, "Lu": 0.01}, "lowest_empty_state_shares": {"Si": 0.0, "O": 0.39, "Hf": 0.6, "B": 0.0, "Lu": 0.0}, "threshold_shift_V": -0.373, "largest_force_left_eV_per_angstrom": 0.096, "dopants": {"B": {"effective_coordination_number": 2.93, "oxygen_bond_angstrom": 1.37, "share_of_its_oxygens_on_Si": 0.17, "share_of_its_oxygens_on_Hf": 0.75}, "Lu": {"effective_coordination_number": 4.98, "oxygen_bond_angstrom": 2.179, "share_of_its_oxygens_on_Si": 0.5, "share_of_its_oxygens_on_Hf": 0.5}}, "Si_O_Si_bridges": 43, "oxygens_on_one_Si": 10, "O_O_bonds": 0}, "structure_from_the_learned_potentials": {"cell_angstrom": [10.5, 10.5, 29.0], "elements": "Si Si O O Si O O Si O Si Si Si O O O O Si Si O O O O Si O O O O O Si O Si O O O O O Si O Si O Si O O O O O O O O O Si O Si Si Si Si O Si O O O O O Si Si O O O O O O Si O Hf O Hf O O O O O O O O O Hf O Hf Hf O O O O O O Hf Hf O Hf Hf O O O O O O Hf Hf O Hf Hf Hf O O Hf O Hf O O Hf O Hf O O Hf Hf O Hf O O O O O O Hf O O O O Hf O Hf O O O O O B Lu Lu O O O O Lu O O O B O B B O Lu", "tags": "01100001000110100010110101011010010101101011100000010111000111101101010122212111112121121221121211112112222111212221222222221211222111221122111111111111111111111111", "positions_angstrom": [[4.136, 7.156, 6.368], [7.448, 0.381, 11.394], [7.492, 1.818, 10.653], [8.192, 3.64, 8.686], [0.783, 10.255, 6.02], [3.46, 0.611, 9.052], [5.888, 6.121, 8.586], [2.763, 6.604, 10.798], [10.328, 5.417, 7.964], [1.398, 2.364, 6.513], [1.23, 7.497, 5.939], [4.308, 3.066, 13.821], [7.781, 9.633, 10.379], [1.045, 3.868, 6.089], [3.748, 2.555, 10.64], [9.166, 0.664, 8.885], [3.33, 0.616, 7.444], [4.938, 7.411, 8.983], [5.644, 3.543, 13.004], [4.761, 0.127, 6.905], [4.284, 1.436, 13.609], [8.08, 5.377, 17.441], [5.347, 4.935, 7.564], [1.776, 3.724, 9.335], [4.253, 4.158, 8.473], [2.975, 3.865, 13.46], [7.31, 9.97, 7.12], [1.339, 6.624, 9.944], [9.27, 9.525, 9.715], [4.71, 5.647, 6.248], [8.253, 3.196, 10.236], [0.608, 2.029, 7.894], [0.932, 1.259, 5.384], [1.379, 1.386, 10.402], [3.703, 7.352, 7.926], [3.372, 5.114, 10.782], [5.804, 9.42, 7.189], [3.341, 0.052, 11.661], [9.927, 7.252, 14.112], [8.168, 1.87, 6.739], [0.676, 2.529, 9.475], [9.794, 10.191, 6.616], [8.581, 0.314, 12.564], [5.993, 0.123, 12.017], [9.367, 8.302, 13.009], [0.265, 6.257, 5.495], [1.03, 7.616, 7.568], [5.348, 8.243, 6.121], [2.071, 10.156, 7.038], [5.714, 8.797, 8.692], [7.937, 3.423, 7.112], [9.889, 3.024, 10.35], [8.584, 0.428, 7.363], [2.971, 1.128, 10.482], [3.328, 3.875, 9.774], [9.861, 9.806, 12.516], [6.418, 3.913, 6.936], [10.377, 4.962, 6.402], [2.784, 7.264, 5.511], [4.076, 7.497, 10.361], [0.66, 10.241, 13.31], [7.479, 4.322, 11.131], [5.979, 6.132, 12.683], [0.256, 6.779, 8.733], [4.594, 0.103, 12.784], [4.42, 3.174, 15.46], [2.973, 2.084, 6.815], [9.594, 7.988, 9.123], [0.846, 8.879, 5.168], [2.404, 7.02, 12.311], [8.918, 4.305, 6.157], [6.694, 4.703, 12.54], [3.58, 0.373, 23.768], [10.2, 7.37, 22.304], [6.066, 2.121, 22.004], [10.058, 4.007, 16.903], [6.064, 5.62, 22.011], [10.329, 5.546, 18.277], [7.575, 4.025, 19.952], [10.237, 3.802, 20.246], [9.466, 8.416, 17.718], [9.183, 2.512, 18.212], [0.815, 9.119, 22.012], [4.075, 9.088, 18.48], [0.813, 5.621, 22.017], [7.816, 7.492, 16.926], [3.636, 5.701, 17.568], [2.287, 2.121, 23.396], [5.876, 8.983, 19.38], [8.829, 3.869, 23.773], [8.79, 2.126, 21.808], [9.942, 7.339, 20.199], [9.96, 0.674, 20.121], [3.543, 2.128, 21.812], [10.094, 5.642, 13.575], [10.2, 3.87, 22.301], [4.107, 2.131, 19.623], [0.886, 9.263, 19.071], [7.97, 2.098, 19.706], [0.724, 2.293, 19.358], [6.065, 9.12, 22.009], [6.175, 0.4, 15.868], [6.166, 2.003, 18.728], [3.541, 9.118, 21.815], [3.578, 3.87, 23.77], [8.787, 5.62, 21.816], [2.286, 5.619, 23.401], [2.748, 9.455, 19.812], [2.504, 3.674, 19.238], [9.247, 9.246, 19.606], [2.286, 9.119, 23.399], [0.779, 7.362, 18.335], [8.829, 0.373, 23.763], [8.827, 7.37, 23.774], [7.535, 9.119, 23.397], [3.906, 1.96, 17.634], [10.203, 0.371, 22.296], [6.388, 3.869, 23.822], [3.538, 5.62, 21.814], [7.537, 2.121, 23.393], [3.578, 7.37, 23.769], [4.953, 0.371, 22.298], [6.39, 0.372, 23.822], [1.138, 3.869, 23.828], [3.646, 5.663, 19.691], [7.535, 5.619, 23.399], [9.015, 7.08, 15.393], [5.698, 2.099, 16.751], [1.14, 0.371, 23.822], [1.137, 7.372, 23.832], [6.387, 7.371, 23.825], [4.798, 0.204, 20.248], [4.943, 7.245, 20.181], [1.259, 4.801, 15.987], [4.949, 3.87, 22.297], [8.789, 9.116, 21.814], [9.474, 3.82, 15.039], [6.811, 3.694, 16.433], [0.815, 2.122, 22.009], [4.95, 7.368, 22.298], [0.966, 2.619, 17.379], [8.683, 5.592, 19.64], [7.508, 7.417, 19.142], [2.253, 7.13, 19.715], [6.513, 9.089, 17.422], [7.9, 4.706, 13.613], [6.795, 8.637, 15.245], [3.129, 6.598, 16.589], [2.2, 8.884, 13.333], [1.884, 5.523, 14.081], [2.14, 7.449, 16.91], [2.303, 0.963, 19.708], [4.795, 3.979, 20.206], [10.318, 9.678, 10.932], [5.436, 7.23, 14.337], [7.52, 10.306, 19.609], [4.329, 9.232, 13.636], [3.582, 6.536, 15.261], [9.148, 4.689, 14.072], [6.369, 6.093, 16.064], [6.996, 4.996, 16.617], [6.434, 9.617, 16.128], [0.97, 7.586, 14.432], [2.785, 3.68, 16.958]]}, "structure_after_r2SCAN": {"cell_angstrom": [10.5, 10.5, 29.0], "elements": "Si Si O O Si O O Si O Si Si Si O O O O Si Si O O O O Si O O O O O Si O Si O O O O O Si O Si O Si O O O O O O O O O Si O Si Si Si Si O Si O O O O O Si Si O O O O O O Si O Hf O Hf O O O O O O O O O Hf O Hf Hf O O O O O O Hf Hf O Hf Hf O O O O O O Hf Hf O Hf Hf Hf O O Hf O Hf O O Hf O Hf O O Hf Hf O Hf O O O O O O Hf O O O O Hf O Hf O O O O O B Lu Lu O O O O Lu O O O B O B B O Lu", "tags": "01100001000110100010110101011010010101101011100000010111000111101101010122212111112121121221121211112112222111212221222222221211222111221122111111111111111111111111", "positions_angstrom": [[4.136, 7.156, 6.368], [7.631, 0.462, 11.43], [7.609, 1.907, 10.708], [8.192, 3.64, 8.686], [0.783, 10.255, 6.02], [3.46, 0.611, 9.052], [5.888, 6.121, 8.586], [2.764, 6.657, 10.785], [10.328, 5.417, 7.964], [1.398, 2.364, 6.513], [1.23, 7.497, 5.939], [4.638, 3.242, 13.82], [7.872, 9.67, 10.443], [1.045, 3.868, 6.089], [3.826, 2.601, 10.636], [9.166, 0.664, 8.885], [3.33, 0.616, 7.444], [4.938, 7.411, 8.983], [5.928, 3.699, 12.937], [4.761, 0.127, 6.905], [4.509, 1.616, 13.625], [8.542, 5.832, 17.565], [5.347, 4.935, 7.564], [1.83, 3.731, 9.306], [4.253, 4.158, 8.473], [3.293, 4.032, 13.502], [7.31, 9.97, 7.12], [1.346, 6.642, 9.941], [9.32, 9.531, 9.707], [4.71, 5.647, 6.248], [8.358, 3.268, 10.241], [0.608, 2.029, 7.894], [0.932, 1.259, 5.384], [1.465, 1.425, 10.433], [3.703, 7.352, 7.926], [3.364, 5.16, 10.796], [5.804, 9.42, 7.189], [3.535, 0.16, 11.703], [10.226, 7.38, 14.118], [8.168, 1.87, 6.739], [0.749, 2.532, 9.471], [9.794, 10.191, 6.616], [8.822, 0.388, 12.535], [6.197, 0.232, 12.088], [9.649, 8.384, 12.987], [0.265, 6.257, 5.495], [1.03, 7.616, 7.568], [5.348, 8.243, 6.121], [2.071, 10.156, 7.038], [5.714, 8.797, 8.692], [7.937, 3.423, 7.112], [9.979, 3.063, 10.32], [8.584, 0.428, 7.363], [3.062, 1.17, 10.499], [3.36, 3.913, 9.791], [10.102, 9.879, 12.444], [6.418, 3.913, 6.936], [10.377, 4.962, 6.402], [2.784, 7.264, 5.511], [4.093, 7.524, 10.355], [0.924, 10.339, 13.185], [7.711, 4.474, 11.114], [6.474, 6.295, 12.869], [0.256, 6.779, 8.733], [4.794, 0.267, 12.821], [4.893, 3.436, 15.426], [2.973, 2.084, 6.815], [9.593, 7.987, 9.114], [0.846, 8.879, 5.168], [2.47, 7.157, 12.284], [8.918, 4.305, 6.157], [7.055, 4.82, 12.59], [4.235, 0.894, 23.763], [10.855, 7.892, 22.299], [6.721, 2.643, 21.999], [10.578, 4.422, 16.961], [6.719, 6.142, 22.006], [10.874, 6.044, 18.242], [8.195, 4.509, 20.048], [10.873, 4.338, 20.239], [10.055, 8.852, 17.664], [9.726, 2.993, 18.254], [1.47, 9.64, 22.007], [4.683, 9.621, 18.487], [1.467, 6.143, 22.012], [8.347, 7.956, 16.993], [4.132, 6.118, 17.547], [2.942, 2.643, 23.391], [6.494, 9.529, 19.388], [9.484, 4.391, 23.768], [9.444, 2.648, 21.804], [10.579, 7.841, 20.182], [10.614, 1.154, 20.14], [4.197, 2.649, 21.807], [10.399, 5.788, 13.567], [10.855, 4.392, 22.296], [4.74, 2.634, 19.638], [1.494, 9.746, 19.002], [8.548, 2.587, 19.742], [1.366, 2.775, 19.422], [6.72, 9.641, 22.004], [6.746, 0.857, 15.816], [6.765, 2.502, 18.728], [4.196, 9.64, 21.81], [4.233, 4.392, 23.766], [9.442, 6.141, 21.811], [2.941, 6.141, 23.396], [3.334, 9.926, 19.809], [3.128, 4.12, 19.255], [9.878, 9.734, 19.581], [2.941, 9.641, 23.394], [1.366, 7.834, 18.294], [9.484, 0.895, 23.758], [9.482, 7.892, 23.769], [8.19, 9.64, 23.392], [4.496, 2.393, 17.667], [10.858, 0.892, 22.291], [7.042, 4.391, 23.817], [4.192, 6.141, 21.809], [8.192, 2.643, 23.388], [4.232, 7.891, 23.764], [5.608, 0.893, 22.293], [7.045, 0.894, 23.817], [1.792, 4.39, 23.823], [4.278, 6.178, 19.681], [8.19, 6.141, 23.394], [9.323, 7.232, 15.407], [6.258, 2.529, 16.751], [1.795, 0.893, 23.817], [1.792, 7.894, 23.827], [7.042, 7.893, 23.82], [5.463, 0.726, 20.255], [5.561, 7.758, 20.167], [1.753, 5.167, 16.025], [5.604, 4.392, 22.292], [9.444, 9.638, 21.809], [9.926, 4.055, 15.153], [7.255, 4.195, 16.47], [1.47, 2.644, 22.004], [5.605, 7.89, 22.293], [1.524, 3.046, 17.454], [9.297, 6.062, 19.672], [8.13, 7.971, 19.181], [2.862, 7.626, 19.677], [7.135, 9.636, 17.436], [8.307, 4.581, 13.588], [7.26, 9.036, 15.267], [3.618, 6.966, 16.533], [2.468, 9.009, 13.391], [2.234, 5.714, 14.063], [2.721, 7.916, 16.848], [2.934, 1.434, 19.76], [5.421, 4.506, 20.194], [10.448, 9.701, 10.844], [5.907, 7.532, 14.432], [8.164, 10.821, 19.619], [4.595, 9.408, 13.701], [3.992, 6.78, 15.191], [9.522, 4.785, 14.103], [6.769, 6.58, 16.273], [7.444, 5.479, 16.757], [6.988, 10.075, 16.112], [1.243, 7.745, 14.508], [3.333, 4.073, 16.976]]}, "run_times": ["melt and quench of 2 cells with the learned potential PET-MAD, 64 runs (164 atoms): 3,859 to 5,714 s each on 4 vCPUs (AMD EPYC, Intel Xeon).", "r²SCAN relaxation, 127 runs (164 atoms): 118 to 786 s each on 16 vCPUs (AMD EPYC, Intel Xeon).", "HSE06 single point, 4 runs (164 atoms): 453 to 815 s each on 16 vCPUs (AMD EPYC, Intel Xeon)."]}